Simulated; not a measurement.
{"formula": "Y4InTe2", "space_group": "Cmcm", "property": "relaxed structure and formation energy", "method": {"name": "r²SCAN+rVV10", "program": "dft", "known_error": "On compounds with a large volume per atom in our tests, it missed measured formation enthalpies by 0.06 eV per atom and volumes by 1.7% on average. Its competing phases and elements may have used any of our builds. Put on one zero, their energies agreed within 0.13 meV per atom in nine of ten, but about one magnetic run in fifty ended in another state."}, "notes": ["A learned potential took the relaxation's first steps, and DFT finished it. No distortion of lower symmetry was looked for, except any that an order of spins or orbitals brings, so the crystal may be unstable against one.", "The values with spin–orbit coupling rest on a further run, with no atom moved. All the others leave it out.", "The hull is built from a list of measured and predicted phases of these elements, in the same method. Most of those were relaxed by a learned potential and then loosely by DFT, which in a few left the potential's cell as it was.", "In our tests the cohesive energies of 22 transition metals missed by 0.4 eV per atom on average, and a compound carries its elements' errors in proportion.", "The states at the Fermi level are averaged over about 0.1 eV.", "A label such as Y1 counts that element's sites, in the structure's order.", "The formation energy is relative to hcp Y (ferromagnetic in r²SCAN+rVV10, unlike the real metal; the moments lower that metal by about 40 meV per Y atom), fcc In and trigonal Te.", "Our list of phases has no other structure of this formula, so none was compared."], "structure": {"cell": {"a": 4.208, "b": 13.95, "c": 14.482}, "sites": [["Y", "4a", 0, 0, 0], ["Y", "4c", 0, 0.439, 0.25], ["Y", "8f", 0, 0.2793, 0.6321], ["In", "4c", 0, 0.101, 0.25], ["Te", "8f", 0, 0.359, 0.0595]], "relaxed_in": "r²SCAN+rVV10", "before_relaxation": {"source": "a calculated one from the Alexandria database", "space_group": "Cmcm", "cell": {"a": 4.226, "b": 14.014, "c": 14.574}, "sites": [["Y", "4a", 0, 0, 0], ["Y", "4c", 0, 0.4382, 0.25], ["Y", "8f", 0, 0.2797, 0.6319], ["In", "4c", 0, 0.1007, 0.25], ["Te", "8f", 0, 0.3587, 0.0598]]}}, "values": {"formation_energy_eV_per_atom": -1.022, "energy_above_hull_meV_per_atom": 109, "cohesive_energy_eV_per_atom": 4.6, "band_gap_eV": 0.0, "states_at_fermi_level_per_eV_per_atom": 0.61, "unenhanced_sommerfeld_coefficient_mJ_per_K2_per_mol_of_atoms": 1.44, "density_g_per_cm3": 5.67, "volume_Å3_per_atom": 30.36, "magnetic_order": "none", "formation_energy_with_spin_orbit_eV_per_atom": -1.019, "band_gap_with_spin_orbit_eV": 0.0, "states_at_fermi_level_with_spin_orbit_per_eV_per_atom": 0.61, "dimensions_of_bonding": 3, "is_polar": false, "nearest_neighbours_Å": {"Y–Te": 2.98, "Y–In": 3.09}, "neighbours": {"Y1": "4 Te at 3.01 Å and 2 In at 3.89 Å [YTe₄ square]", "Y2": "2 Te at 2.98 Å and 2 In at 3.09 Å", "Y3": "3 Te (1 at 2.99 and 2 at 3.04 Å), 2 In at 3.18 Å and 1 Y at 3.41 Å", "In": "8 Y (2 at 3.09, 4 at 3.18 and 2 at 3.89 Å)", "Te": "6 Y at 2.98 to 3.04 Å [TeY₆ octahedron, angles 85 to 95°]"}, "lowest_mixture_of_other_formulas": [{"formula": "Y5In2Te2", "space_group": "Cmce", "share_of_atoms": 0.643, "formation_energy_eV_per_atom": -1.048, "structure_is_from": "Alexandria"}, {"formula": "Y3Te2", "space_group": "Pnma", "share_of_atoms": 0.357, "formation_energy_eV_per_atom": -1.281, "structure_is_from": "Alexandria"}], "energy_above_that_mixture_meV_per_atom": 109}, "notes_on_the_results": {"notes": ["Through its 4 Te, Y1 shares edges with 4 Y, and corners with 12 Y (Y–Te–Y 89 to 176°). Through its 2 Te, Y2 shares corners with 10 Y (Y–Te–Y 85 to 180°). Through its 3 Te, Y3 shares edges with 3 Y, and corners with 9 Y (Y–Te–Y 85 to 180°). That count leaves out In.", "No lower state came from starting with parallel or opposed spins."]}, "run_times": {"relaxation_and_ground_state": ["The learned potential PET-MAD, first guess at the structure, which DFT may not use (14 atoms): 15 s on 4 vCPUs (AMD EPYC).", "r²SCAN+rVV10 single point, 2 runs (14 atoms): 18 s (80 k-points, light settings) and 50 s (24 k-points, spin-polarised) on 4 vCPUs (Intel Xeon).", "r²SCAN+rVV10 single point, 9 runs: from 12 s (28 atoms, 40 k-points, spin-polarised, light settings) to 34 s (14 atoms, 80 k-points, spin-polarised, light settings) on 16 vCPUs, summing to 3.3 min.", "r²SCAN+rVV10 relaxation (14 atoms, 96 k-points, 5 steps): 26 s on 16 vCPUs (Intel Xeon).", "r²SCAN+rVV10 single point with band energies (14 atoms, 180 k-points, bands at 130 k-points): 34 s on 16 vCPUs (Intel Xeon).", "r²SCAN+rVV10 single point with density of states (14 atoms, 54 k-points, 432-point k-mesh for the density of states): 22 s on 16 vCPUs (Intel Xeon).", "r²SCAN+rVV10+SOC single point with density of states (14 atoms, 54 k-points, 432-point k-mesh for the density of states): 56 s on 16 vCPUs (Intel Xeon).", "Together these used 95 vCPU-minutes."]}}